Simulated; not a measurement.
{"formula": "ScMgNiGa", "space_group": "F-43m", "property": "optical response and colour of a metal", "method": {"name": "r²SCAN", "program": "dft", "known_error": "In our tests on 21 metals, its reflectance near 633 nm missed the measured one by 4 percentage points in the median, but by 19 to 28 in copper, TiN and AuAl₂, and in an earlier test by 38 in VN."}, "notes": ["The spectrum is that of independent particles, without local fields or spin–orbit coupling. The free electrons' damping isn't calculated, but taken as 0.1 eV. The transitions between bands are smeared by 0.1 eV, and their lifetimes, which would smooth peaks and dips, are left out.", "A reflectance is a flat surface's at normal incidence, and the colour is that of its mirror reflection in daylight. They and ε are means over polarisations. The film is free-standing and has that mean ε, and the sunlight is AM1.5G. The sphere is far smaller than the wavelength, and a value for a range is a mean over photon energy. The dip is the lowest clear local minimum from 390 to 750 nm, and its place is only rough.", "The lowest plasmon is taken as the first energy at which ε₁ rises through zero with an ε₂ under 2, or under 5 if that zero is sharp. The strongest peak of energy loss can lie far higher. Over 8 eV ε₁ often grazes zero, so the plasmon can be many eV wide, and another zero could have counted. Its energy hasn't been tested against measurement."], "structure": {"cell": {"a": 6.377}, "sites": [["Sc", "4a", 0, 0, 0], ["Mg", "4b", 0.5, 0.5, 0.5], ["Ni", "4c", 0.25, 0.25, 0.25], ["Ga", "4d", 0.75, 0.75, 0.75]], "relaxed_in": "r²SCAN", "starting_structure": "a calculated one from the Alexandria database"}, "values": {"unscreened_plasma_energy_of_free_electrons_eV": 5.32, "lowest_plasmon_eV": 13.66, "interband_onset_eV": null, "reflectance_percent": {"450 nm": 36, "550 nm": 38, "633 nm": 43, "650 nm": 46}, "permittivity_at_633_nm": {"ε1": -1.3, "ε2": 8.5}, "dip_in_reflectance": {"wavelength_nm": 460, "reflectance_percent": 36}, "interband_ε2": {"0.5 eV": 60, "0.75 eV": 52, "1 eV": 30, "1.25 eV": 15, "1.5 eV": 10, "2 eV": 8.1, "3 eV": 13, "5 eV": 6.9}, "plasmonic_quality_−ε1/ε2_at_633_nm": 0.15, "colour_CIELAB": {"L*": 68, "a*": 2, "b*": 2, "C*": 3}, "sunlight_absorbed_by_an_opaque_piece_percent": 41, "daylight_through_a_10_nm_film_percent": 42, "absorption_of_a_small_sphere_in_water_um2_per_um3": {"400 to 700 nm": 18, "700 to 1350 nm": 7.4}, "mean_interband_ε2_from_800_to_2500_nm": 33}, "ground_state": {"method": "r²SCAN", "program": "dft", "energy_above_hull_meV_per_atom": 126, "magnetic_order": "none"}, "notes_on_the_results": {"notes": ["The mean ε₁ first rises through zero at 2.03 eV, but with an ε₂ of 8.5 that is too damped to count as a plasmon. The lowest zero that is sharp, or has little loss, is the plasmon at 13.66 eV.", "Up to 8 eV, the mean ε₂ of the transitions between bands has local peaks of 69 at 0.6 eV and 22 at 3.4 eV. It is already over 1 at 0.3 eV, the lowest energy that is looked at, so no onset is given. A clear window, in which it stays under 1 just above the plasmon, is looked for only where the plasmon lies under 5 eV.", "Between 0.5 and 5 eV, a small sphere of it in water absorbs with its most prominent peak at 1.92 eV, where its cross-section for each volume is 23 μm² per μm³ and ε is −2.0 + 8.6i. By 5 eV that cross-section has risen further, to 77. The sphere's plasmon needs ε₁ near −3.5 and a small ε₂."]}, "run_times": {"this_property": ["r²SCAN single point with independent-particle optics (4 atoms, 1,024 k-points, 58 bands, k·p interpolation between the k-points): 49 s on 4 vCPUs (Intel Xeon)."]}}